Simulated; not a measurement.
{"formula": "BaMn2P2", "space_group": "I4/mmm", "property": "lattice thermal conductivity", "of": {"temperature_K": 600}, "method": {"name": "the phonons' Boltzmann equation with three-phonon, four-phonon and isotope scattering but none by spins, and wave-like tunnelling between branches, on forces from r²SCAN", "program": "The DFT code, phono3py 4.13 and FourPhonon 1.3, with our own scripts for the force constants", "known_error": "In our test of r²SCAN near 300 K on 44 crystals that are bonded in three dimensions, it lay typically 13% above single crystals' measured values and 50% above polycrystals', and one in ten was off by a factor of 2. None of those was a metal or a magnet, or held hydrogen."}, "notes": ["The crystal is taken as perfectly ordered, and any mixing of its elements on one kind of site, as in a solid solution, would usually lower the conductivity, and greatly if their masses differ widely.", "The conductivity is a mean over directions, for the perfect lattice as it is at 0 K, whether or not that survives to this temperature.", "The force constants were fitted to the forces in 102 randomly displaced supercells, with Born charges found by perturbation theory with PBEsol+U, on the crystal as relaxed in that, with a U of 3.9 eV on Mn.", "The forces are those of the antiferromagnetic state that was calculated, at 0 K. Heat that the spins carry is left out, and so is their scattering of phonons. That scattering would lower the lattice's part, above all where the spins are disordered. In our test at 300 K, MnF₂, MnO and MnTe, and NiO and Fe₂O₃ with a U, came out at 0.7 to 1.4 times their measured conductivities, but Cr₂O₃ at 3.4 times.", "The strongest bonds set the cubic forces' share, which says little of a loosely held atom.", "The carriers' medians are weighted by the heat that each mode carries, and that of the free path needn't be the product of the other two. These medians follow whichever modes still carry the heat, so more scattering can raise them.", "Branches are counted from the lowest at each wavevector.", "The phonons' mesh has 2,890 wavevectors, and a listed mode's share of the heat is that of all its equivalent wavevectors together. The modes nearest Γ also stand for the longer waves that the mesh misses, so their shares, and those of the lowest frequencies, depend on the mesh. The four-phonon rates are sampled at random, so the lifetime and share of a mode that is scattered mostly that way can be far off.", "Tunnelling between branches is in the conductivity, and is left out of the shares of the heat and of the medians.", "The grains' walls are taken to scatter every phonon. The values by axis within one grain have the bulk crystal's tunnelling.", "The heat capacity and the diffusivity too are the vibrations' alone.", "Wavevectors q are in the reciprocal axes of the conventional cell.", "The remaining notes are on the crystal's structure and ground state.", "r²SCAN can choose the wrong magnetic order, or give one to a crystal that really has none."], "caution": "The crystal's structure or ground state is in some doubt; see the notes after the results.", "structure": {"cell": {"a": 4.036, "c": 13.07}, "sites": [["Ba", "2a", 0, 0, 0], ["Mn", "4d", 0, 0.5, 0.25], ["P", "4e", 0, 0, 0.3544]], "relaxed_in": "r²SCAN", "starting_structure": "a calculated one from the Materials Project"}, "values": {"conductivity_W_per_m_K": 2.6, "conductivity_by_axis_W_per_m_K": {"a": 3.1, "b": 3.1, "c": 1.6}, "isotopically_pure_conductivity_W_per_m_K": 2.6, "conductivity_in_100_nm_grains_W_per_m_K": 2.0, "conductivity_by_axis_within_one_100_nm_grain_W_per_m_K": {"a": 2.5, "b": 2.5, "c": 1.1}, "frequency_below_which_heat_is_carried_in_100_nm_grains_cm-1": {"50%": 73, "90%": 167}, "percent_of_heat_by_the_lowest_three_branches_in_100_nm_grains": 58, "lattice_thermal_diffusivity_mm2_per_s": 1.4, "isochoric_heat_capacity_MJ_per_m3_K": 1.91, "heat_carriers": {"median_free_path_nm": 10, "median_speed_km_per_s": 2.3, "median_lifetime_ps": 5.4, "percent_of_heat_capacity_that_carries_half_the_heat": 2.1}, "frequency_below_which_heat_is_carried_cm-1": {"50%": 61, "90%": 158}, "percent_of_heat_by_frequency_cm-1": {"0 to 20": 8, "20 to 40": 22, "40 to 60": 19, "60 to 80": 15, "80 to 100": 11, "100 to 120": 7, "120 to 140": 4, "140 to 160": 4, "160 to 180": 4, "180 to 200": 3, "over 200": 3}, "percent_of_heat_by_branch": {"1": 11, "2": 26, "3": 30, "4": 7, "5": 6, "6": 8, "7 to 15": 12}, "modes_that_carry_the_most_heat": [{"branch": 3, "at": "q = (1/17, 0, 0)", "equivalent_wavevectors": 4, "frequency_cm-1": 25, "speed_km_per_s": 5.0, "lifetime_ps": 53, "percent_of_heat": 5.2}, {"branch": 2, "at": "q = (1/17, 0, 1/5)", "equivalent_wavevectors": 8, "frequency_cm-1": 19, "speed_km_per_s": 2.7, "lifetime_ps": 91, "percent_of_heat": 4.6}, {"branch": 3, "at": "q = (0, 0, 1/5)", "equivalent_wavevectors": 2, "frequency_cm-1": 22, "speed_km_per_s": 4.2, "lifetime_ps": 84, "percent_of_heat": 3.2}, {"branch": 2, "at": "q = (1/17, 0, 0)", "equivalent_wavevectors": 4, "frequency_cm-1": 14, "speed_km_per_s": 2.8, "lifetime_ps": 63, "percent_of_heat": 1.9}, {"branch": 2, "at": "q = (1/17, 1/17, 0)", "equivalent_wavevectors": 4, "frequency_cm-1": 23, "speed_km_per_s": 3.2, "lifetime_ps": 48, "percent_of_heat": 1.7}, {"branch": 3, "at": "q = (1/17, 0, 1/5)", "equivalent_wavevectors": 8, "frequency_cm-1": 31, "speed_km_per_s": 4.4, "lifetime_ps": 12, "percent_of_heat": 1.6}, {"branch": 3, "at": "q = (2/17, 1/17, 0)", "equivalent_wavevectors": 8, "frequency_cm-1": 50, "speed_km_per_s": 4.0, "lifetime_ps": 17, "percent_of_heat": 1.5}, {"branch": 3, "at": "q = (2/17, 0, 0)", "equivalent_wavevectors": 4, "frequency_cm-1": 48, "speed_km_per_s": 4.5, "lifetime_ps": 24, "percent_of_heat": 1.4}], "heat_capacity_weighted_anharmonic_linewidth_percent_of_frequency": 2.4, "cubic_forces_at_classical_thermal_displacements_percent_of_harmonic": 27, "four_phonon_percent_of_heat_carrying_phonons_scattering": 18, "tunnelling_percent_of_conductivity": 3}, "ground_state": {"method": "r²SCAN", "program": "dft", "energy_above_hull_meV_per_atom": 0, "magnetic_order": "antiferromagnetic"}, "notes_on_the_results": {"notes": ["The conductivity would be 26% higher without four-phonon scattering, and 4% lower in the relaxation-time approximation.", "Our own correction for the longest sound waves, which phono3py's mesh samples poorly, gives 9% of the conductivity.", "Tunnelling isn't calculated again for the mean values without four-phonon scattering, with one isotope of each element and in grains, but is held at 0.09 W/(m K).", "By the fitted force constants, the lowest optical mode at Γ is 75 cm⁻¹, moving the atoms mostly perpendicular to c, with 55% of its kinetic energy on Ba, 31% on Mn and 13% on P; and the lowest mode of the waves that double the cell, at q = (1/2, 0, 1/2), is 47 cm⁻¹, moving the atoms mostly perpendicular to c, with 100% of its kinetic energy on Ba.", "A separate calculation of its harmonic spectrum, by frozen waves, found no imaginary mode at its own wavevectors.", "The remaining notes are on the crystal's structure and ground state.", "Without a U, the gap in r²SCAN of a compound with moments on an open d shell can be several times too narrow."]}, "run_times": {"this_property": ["Drawing of randomly displaced supercells: 1 s on 4 vCPUs (Intel Xeon).", "r²SCAN single point, 106 runs (spin-polarised): from 14 s (20 atoms, 36 k-points) to 86 s (30 atoms, 80 k-points) on 16 vCPUs, summing to 56 min.", "PBEsol+U single point, 3 runs (5 atoms, spin-polarised): from 6 s (100 k-points) to 13 s (512 k-points) on 4 vCPUs (AMD EPYC), summing to 30 s.", "PBEsol+U relaxation (5 atoms, 200 k-points, spin-polarised, 6 steps): 12 s on 4 vCPUs (AMD EPYC).", "PBEsol+U single point with band energies, 2 runs (5 atoms, 400 k-points, spin-polarised): 10 s (bands at 9 k-points) and 23 s (bands at 112 k-points) on 4 vCPUs (AMD EPYC).", "PBEsol+U DFPT permittivity and Born charges with their ground state (5 atoms, 400 k-points, 800-point k-mesh for the field's response in a reduced basis, 1,536-point k-mesh for the sum of the electric susceptibility, spin-polarised): 4.9 min on 16 vCPUs (Intel Xeon).", "phono3py and FourPhonon, phonon Boltzmann transport with three-phonon scattering and randomly sampled four-phonon processes, after a fit of force constants to given forces (5 atoms, 2,890 three-phonon q-points): 2.3 min on 16 vCPUs (Intel Xeon).", "Together these used 17 vCPU-hours."]}}